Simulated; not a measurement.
{"formula": "AgAu5", "space_group": "Cmmm", "property": "Bader charges", "method": {"name": "r²SCAN, with Bader's analysis of the density", "program": "our DFT code", "known_error": "In our tests on over 100 crystals, our DFT code's and VASP's mean charges of an element differed by 0.01 e in the median, and by about 0.3 e at most, in perchlorates, where our DFT code's match a calculation with all the electrons."}, "notes": ["A Bader charge is not an oxidation state: in a salt it's usually smaller, and in an alloy it also counts how the atoms share the space.", "Our own script averages the atoms' charges, and gives any maximum of the density on a bond between two like atoms of a non-metal or metalloid to those atoms.", "Electrons between the atoms, as in an electride, count as an atom's unless the density has a maximum there.", "The values leave out spin–orbit coupling."], "structure": {"cell": {"a": 4.081, "b": 12.5, "c": 4.109}, "sites": [["Ag", "2a", 0, 0, 0], ["Au", "2c", 0.5, 0, 0.5], ["Au", "4i", 0, 0.3344, 0], ["Au", "4j", 0, 0.1663, 0.5]], "relaxed_in": "r²SCAN", "starting_structure": "a calculated one from the Alexandria database"}, "values": {"mean_charges_e": {"Ag": 0.3, "Au": -0.06}, "mean_basin_volumes_Å3": {"Ag": 15.1, "Au": 17.9}}, "ground_state": {"method": "r²SCAN", "program": "our DFT code", "energy_above_hull_meV_per_atom": 2, "magnetic_order": "none"}, "run_times": {"this_property": ["Our DFT code, r²SCAN single point with Bader charges (6 atoms, 768 k-points): 25 s on 4 vCPUs (AMD EPYC)."]}}